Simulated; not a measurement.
{"material": "amorphous SiO₂/largely crystalline HfO₂ with an oxide layer of 50% Ge and 50% Pm", "family": "dipole layers between amorphous silica and largely crystalline hafnia", "design": {"dopant": "Pm", "codopant": "Ge", "share": 50}, "added_cations_1e14_per_cm2": {"Ge": 3.63, "Pm": 3.63}, "method": "Learned potentials made this structure. NEP89 quenched the two films, and PET-MAD relaxed them, and then, with every mass set to 25 u, melted the middle of the stack at 5000 K, held it at 3200 K for 4.5 ps, cooled it to 1400 K in 9 ps and then to 100 K, and relaxed it. r²SCAN in our DFT code at 500 eV (PAW, Γ point, dipole correction) then relaxed it for up to 12 steps, towards 0.12 eV/Å. Atoms tagged 0 stayed where the potentials put them, and those tagged 2 moved as one body. The undoped stacks' and crystalline oxides' values were calculated beforehand in our DFT code, with the same PAW files. A threshold shift is the vacuum step of a blank, which is the same stack with a layer of HfO₂, less this stack's. The learned potential is poor for open 4f shells, so it melted La in place of Pm, and only the DFT relaxation tells the two apart. There Pm is trivalent, with its 4f electrons held in the core, so their levels are left out of the gap.", "check_against_measurements": "This method missed its check: for six elements, differences between mean shifts were 0.32 V off, where 0.25 was allowed and predicting no change gives 0.44. That supports a large change's direction, and not its size. The other quantities are unchecked. No measured shift was compared for Ge. No measured shift was compared for Pm.", "limits": "There is no silicon channel, gate metal or fixed charge, and the layer was put at the interface by hand. The potentials have no explicit long-range electrostatics. PET-MAD's energies favour large dipoles more than r²SCAN's do, so it probably exaggerates differences between layers. The slab's free faces can set its gap. The melt's height is fixed by an assumed volume for each oxide, which the added thickness mostly repeats.", "note": "This is one small glass. Its step scatters from glass to glass by 0.6 to 1.2 V, depending on the layer, so only the mean of many is a prediction. A state's shares are as our DFT code divides it among the atoms, and another division would give other shares.", "caution": "Some of these results are doubtful; see the notes after them.", "zero_of_the_shifts": "The blank only adds HfO₂ to HfO₂, which should shift nothing, yet its vacuum step lies 0.26 ± 0.05 V from that of the stack with no layer, for an unknown cause. So the zero of these shifts is unsure by about that much, and those from the blank were mostly more negative than the measured ones. This layer's mean shift is negative from the blank and positive from the stack with no layer, so the calculation doesn't show which way it moves a threshold.", "threshold_shift_of_all_cells_V": {"mean": -0.233, "standard_error": 0.072, "cells": 126, "mean_from_the_stack_with_no_layer": 0.036}, "r2SCAN": {"vacuum_step_hafnia_less_silica_eV": -0.573, "slab_gap_eV": 3.956, "highest_filled_state_shares": {"O": 0.95, "Si": 0.0, "Hf": 0.05, "Pm": 0.0, "Ge": 0.0}, "lowest_empty_state_shares": {"O": 0.54, "Si": 0.02, "Hf": 0.22, "Pm": 0.02, "Ge": 0.2}, "threshold_shift_V": -1.072, "largest_force_left_eV_per_angstrom": 0.105, "dopants": {"Ge": {"effective_coordination_number": 3.95, "oxygen_bond_angstrom": 1.77, "share_of_its_oxygens_on_Si": 0.07, "share_of_its_oxygens_on_Hf": 0.8}, "Pm": {"effective_coordination_number": 5.03, "oxygen_bond_angstrom": 2.376, "share_of_its_oxygens_on_Si": 0.28, "share_of_its_oxygens_on_Hf": 0.61}}, "Si_O_Si_bridges": 46, "oxygens_on_one_Si": 4, "O_O_bonds": 0}, "structure_from_the_learned_potentials": {"cell_angstrom": [10.5, 10.5, 29.0], "elements": "O O O O O O Si Si Si O O O Si O Si Si Si Si O O O O O Si O O O Si O O Si O O O Si O O O Si O O Si O O O O O Si Si O Si O O O O O Si O O Si O Si O Si Si Si O O Si O O O O Hf Hf O Hf Hf O O Hf O O O Hf O O O O O O O Hf O Hf O O O O O Hf Hf O O O Hf Hf Hf O Hf O Hf O O O Hf O Hf O O O O O Hf O O O O O Hf O O Hf O Hf O O O Hf O O Hf Hf O O Pm O O Ge O O O Pm Pm O O Ge O Pm Ge O O O O O Ge", "tags": "1100110000001101000110000111010110110110110000010000101110000101010101111222211212222121212221212122212221121111211212122121111222121111111122121111111111111111111111", "positions_angstrom": [[1.543, 3.82, 15.304], [4.088, 5.184, 11.027], [2.245, 6.961, 5.907], [9.739, 0.756, 5.121], [0.774, 1.189, 10.992], [7.417, 10.366, 9.885], [4.377, 3.445, 6.689], [8.325, 4.834, 6.469], [2.793, 5.748, 6.836], [3.972, 4.904, 6.056], [1.731, 2.239, 8.759], [9.006, 8.667, 5.448], [5.203, 10.355, 12.205], [4.931, 9.154, 13.207], [6.05, 4.673, 8.697], [7.927, 0.523, 11.284], [5.438, 9.182, 6.525], [8.047, 7.608, 6.246], [8.058, 1.578, 6.891], [2.937, 2.562, 11.068], [2.924, 7.346, 10.697], [2.16, 9.079, 7.658], [0.265, 2.458, 6.697], [9.608, 6.411, 8.48], [4.755, 3.789, 8.249], [7.076, 4.065, 9.801], [2.288, 7.588, 13.535], [0.292, 10.158, 11.128], [3.973, 8.956, 5.85], [8.928, 4.502, 11.888], [6.451, 1.424, 6.769], [8.038, 2.138, 11.239], [3.869, 3.72, 13.21], [10.213, 9.863, 7.328], [10.263, 5.138, 11.137], [0.639, 3.869, 10.602], [1.187, 9.284, 5.25], [5.493, 6.125, 9.275], [3.278, 2.288, 12.642], [9.506, 5.06, 7.582], [9.502, 6.008, 10.007], [4.846, 4.818, 12.455], [5.422, 9.258, 8.168], [1.712, 4.614, 7.307], [3.032, 2.526, 6.575], [6.487, 8.022, 6.119], [5.645, 2.652, 6.057], [3.909, 6.307, 9.771], [9.346, 2.083, 6.031], [3.34, 6.514, 8.148], [2.411, 8.58, 6.122], [6.914, 4.845, 7.316], [7.298, 7.541, 15.485], [8.411, 7.38, 7.854], [0.281, 9.529, 9.68], [9.306, 10.318, 11.765], [1.502, 2.488, 10.346], [0.404, 7.352, 8.251], [8.251, 6.157, 5.532], [1.647, 2.975, 7.33], [6.047, 0.08, 5.965], [1.813, 7.52, 11.956], [5.942, 1.275, 8.302], [7.594, 3.7, 11.295], [10.173, 9.781, 5.707], [5.907, 10.41, 9.224], [8.738, 3.546, 5.547], [4.97, 10.293, 10.568], [0.667, 8.96, 8.272], [6.335, 4.023, 12.285], [1.134, 9.031, 11.931], [4.51, 1.224, 12.736], [8.4, 2.463, 14.834], [2.047, 4.365, 22.347], [9.044, 4.358, 22.353], [0.295, 0.223, 22.055], [0.301, 6.948, 23.448], [5.746, 0.026, 18.343], [1.797, 1.79, 19.187], [7.298, 5.474, 22.068], [5.538, 5.046, 18.3], [7.298, 0.225, 22.062], [5.55, 5.804, 23.879], [0.28, 2.945, 21.864], [3.797, 1.695, 23.448], [8.671, 4.287, 20.169], [2.045, 0.555, 23.865], [0.401, 9.714, 18.278], [5.544, 2.993, 23.833], [10.02, 7.944, 14.686], [2.056, 8.248, 23.811], [3.814, 8.197, 21.86], [0.292, 1.696, 23.447], [1.703, 6.887, 15.99], [3.805, 6.95, 23.448], [2.007, 9.3, 20.267], [9.051, 8.245, 23.825], [1.588, 9.794, 15.583], [2.051, 5.808, 23.871], [2.039, 2.995, 23.814], [5.551, 9.61, 22.344], [8.81, 5.441, 18.492], [9.047, 0.55, 23.873], [3.8, 0.225, 22.053], [5.555, 8.246, 23.823], [7.354, 2.75, 19.686], [3.648, 3.358, 16.134], [5.55, 4.359, 22.356], [8.829, 9.98, 16.161], [3.879, 2.377, 19.801], [7.303, 1.323, 17.971], [7.494, 8.046, 19.803], [5.542, 0.55, 23.871], [4.372, 3.266, 18.058], [3.289, 8.835, 17.789], [7.294, 1.696, 23.455], [2.429, 4.119, 20.195], [9.046, 9.609, 22.346], [7.411, 9.29, 18.28], [9.054, 5.803, 23.877], [3.805, 2.946, 21.867], [4.118, 6.28, 19.208], [3.802, 5.472, 22.063], [0.759, 5.192, 16.395], [1.667, 6.865, 19.388], [5.492, 9.016, 19.979], [5.598, 4.033, 20.173], [9.038, 2.993, 23.831], [7.293, 2.943, 21.87], [2.049, 9.614, 22.34], [9.052, 9.492, 20.151], [0.297, 5.471, 22.062], [2.189, 0.081, 17.611], [5.135, 5.324, 16.372], [0.228, 8.27, 19.704], [5.742, 1.469, 19.99], [9.308, 1.792, 19.531], [6.832, 0.186, 12.445], [3.584, 8.249, 19.623], [10.458, 1.589, 17.284], [0.295, 8.196, 21.862], [7.303, 6.95, 23.455], [9.029, 0.134, 18.152], [7.304, 8.194, 21.865], [0.748, 6.241, 11.853], [6.771, 0.86, 15.044], [0.158, 4.273, 18.354], [7.305, 4.031, 17.977], [0.264, 2.537, 18.806], [5.458, 10.121, 16.434], [9.48, 7.44, 17.556], [3.804, 0.564, 18.806], [7.239, 4.406, 15.209], [4.988, 7.706, 15.042], [2.52, 4.843, 17.434], [6.938, 6.474, 18.704], [1.252, 8.198, 14.943], [5.437, 2.754, 15.439], [0.403, 1.664, 14.968], [8.841, 8.168, 16.031], [2.01, 1.79, 13.441], [5.186, 5.992, 13.482], [2.709, 1.646, 16.411], [9.235, 5.121, 16.362], [9.202, 6.887, 19.969], [2.54, 5.4, 19.074]]}, "structure_after_r2SCAN": {"cell_angstrom": [10.5, 10.5, 29.0], "elements": "O O O O O O Si Si Si O O O Si O Si Si Si Si O O O O O Si O O O Si O O Si O O O Si O O O Si O O Si O O O O O Si Si O Si O O O O O Si O O Si O Si O Si Si Si O O Si O O O O Hf Hf O Hf Hf O O Hf O O O Hf O O O O O O O Hf O Hf O O O O O Hf Hf O O O Hf Hf Hf O Hf O Hf O O O Hf O Hf O O O O O Hf O O O O O Hf O O Hf O Hf O O O Hf O O Hf Hf O O Pm O O Ge O O O Pm Pm O O Ge O Pm Ge O O O O O Ge", "tags": "1100110000001101000110000111010110110110110000010000101110000101010101111222211212222121212221212122212221121111211212122121111222121111111122121111111111111111111111", "positions_angstrom": [[1.201, 3.716, 14.639], [4.052, 5.058, 10.896], [2.245, 6.961, 5.907], [9.739, 0.756, 5.121], [0.78, 1.161, 10.948], [7.451, 10.312, 9.836], [4.377, 3.445, 6.689], [8.325, 4.834, 6.469], [2.793, 5.748, 6.836], [3.972, 4.904, 6.056], [1.731, 2.239, 8.759], [9.006, 8.667, 5.448], [5.202, 10.292, 12.107], [4.797, 9.049, 12.965], [6.05, 4.673, 8.697], [7.946, 0.449, 11.25], [5.438, 9.182, 6.525], [8.047, 7.608, 6.246], [8.058, 1.578, 6.891], [3.006, 2.515, 10.949], [2.964, 7.298, 10.649], [2.16, 9.079, 7.658], [0.265, 2.458, 6.697], [9.608, 6.411, 8.48], [4.755, 3.789, 8.249], [7.079, 4.03, 9.771], [2.343, 7.476, 13.434], [0.325, 10.127, 11.118], [3.973, 8.956, 5.85], [8.911, 4.449, 11.839], [6.451, 1.424, 6.769], [8.007, 2.066, 11.192], [3.841, 3.65, 13.138], [10.213, 9.863, 7.328], [10.261, 5.099, 11.117], [0.65, 3.829, 10.608], [1.187, 9.284, 5.25], [5.516, 6.129, 9.266], [3.341, 2.178, 12.503], [9.506, 5.06, 7.582], [9.5, 5.979, 9.994], [4.81, 4.764, 12.334], [5.422, 9.258, 8.168], [1.712, 4.614, 7.307], [3.032, 2.526, 6.575], [6.487, 8.022, 6.119], [5.645, 2.652, 6.057], [3.925, 6.27, 9.736], [9.346, 2.083, 6.031], [3.34, 6.514, 8.148], [2.411, 8.58, 6.122], [6.914, 4.845, 7.316], [7.215, 7.324, 15.06], [8.411, 7.38, 7.854], [0.25, 9.512, 9.67], [9.34, 10.297, 11.765], [1.52, 2.464, 10.338], [0.404, 7.352, 8.251], [8.251, 6.157, 5.532], [1.647, 2.975, 7.33], [6.047, 0.08, 5.965], [1.852, 7.462, 11.879], [5.942, 1.275, 8.302], [7.588, 3.632, 11.255], [10.173, 9.781, 5.707], [5.935, 10.404, 9.196], [8.738, 3.546, 5.547], [4.968, 10.301, 10.488], [0.667, 8.96, 8.272], [6.313, 3.948, 12.234], [1.181, 8.981, 11.874], [4.651, 1.229, 12.617], [8.467, 2.407, 14.42], [1.976, 4.122, 21.739], [8.973, 4.116, 21.745], [0.224, -0.02, 21.448], [0.229, 6.705, 22.841], [5.656, -0.183, 17.79], [1.712, 1.58, 18.689], [7.227, 5.231, 21.461], [5.467, 4.842, 17.773], [7.227, -0.018, 21.454], [5.478, 5.562, 23.272], [0.208, 2.702, 21.257], [3.725, 1.452, 22.84], [8.605, 4.033, 19.593], [1.974, 0.312, 23.258], [0.342, 9.53, 17.714], [5.473, 2.75, 23.225], [9.958, 7.78, 14.278], [1.984, 8.005, 23.204], [3.743, 7.954, 21.252], [0.22, 1.454, 22.84], [1.456, 6.794, 15.81], [3.734, 6.708, 22.84], [1.934, 9.063, 19.649], [8.98, 8.003, 23.218], [1.45, 9.731, 15.156], [1.98, 5.566, 23.264], [1.968, 2.752, 23.207], [5.48, 9.367, 21.736], [8.717, 5.261, 18.001], [8.976, 0.307, 23.265], [3.729, -0.018, 21.446], [5.484, 8.004, 23.215], [7.269, 2.525, 19.084], [3.658, 3.23, 15.574], [5.479, 4.116, 21.748], [8.73, 9.836, 15.63], [3.8, 2.177, 19.221], [7.223, 1.132, 17.34], [7.438, 7.848, 19.207], [5.471, 0.307, 23.263], [4.316, 3.092, 17.515], [3.292, 8.662, 17.178], [7.223, 1.454, 22.847], [2.363, 3.909, 19.585], [8.975, 9.366, 21.738], [7.321, 9.136, 17.728], [8.982, 5.56, 23.269], [3.733, 2.703, 21.259], [4.015, 6.06, 18.598], [3.731, 5.229, 21.456], [0.607, 5.004, 15.885], [1.572, 6.622, 18.787], [5.412, 8.799, 19.391], [5.537, 3.812, 19.601], [8.967, 2.75, 23.223], [7.221, 2.7, 21.262], [1.978, 9.371, 21.732], [8.994, 9.278, 19.558], [0.226, 5.228, 21.455], [2.098, -0.025, 17.074], [5.039, 5.137, 15.867], [0.144, 8.03, 19.086], [5.679, 1.252, 19.404], [9.213, 1.57, 18.981], [6.849, 0.035, 12.386], [3.503, 8.029, 19.011], [10.424, 1.396, 16.785], [0.223, 7.953, 21.255], [7.232, 6.707, 22.847], [8.983, -0.086, 17.633], [7.233, 7.952, 21.257], [0.767, 6.2, 11.79], [6.865, 0.838, 14.796], [0.067, 4.064, 17.805], [7.237, 3.841, 17.395], [0.186, 2.344, 18.315], [5.44, 9.886, 15.871], [9.294, 7.411, 17.181], [3.731, 0.381, 18.232], [7.183, 4.3, 14.838], [4.96, 7.722, 14.788], [2.422, 4.58, 16.808], [6.848, 6.271, 18.169], [1.156, 8.082, 14.698], [5.503, 2.614, 15.087], [0.302, 1.61, 14.543], [8.725, 8.017, 15.565], [2.102, 1.57, 13.222], [5.146, 6.003, 13.231], [2.604, 1.594, 15.937], [9.097, 5.105, 15.906], [9.115, 6.653, 19.481], [2.45, 5.172, 18.444]]}, "notes_on_the_results": {"known_limit": "Where our DFT code holds a lanthanide's 4f shell in the core, it uses pslibrary's PAW files with an added f projector. That projector was set by agreement with VASP, so a repeat in VASP isn't wholly independent. "}, "run_times": ["melt and quench of 2 cells with the learned potential PET-MAD, 64 runs (166 atoms): 2,229 to 7,440 s each on 4 vCPUs (AMD EPYC, Intel Xeon).", "r²SCAN relaxation in our DFT code, 127 runs (166 atoms): 146 to 2,264 s each on 16 vCPUs (AMD EPYC, Intel Xeon).", "HSE06 single point in our DFT code, 4 runs (166 atoms): 524 to 1,050 s each on 16 vCPUs (AMD EPYC, Intel Xeon)."]}